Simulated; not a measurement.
{"film": "amorphous Ga–Zn oxide (Ga:Zn = 5:1)", "defect": "none", "method": "Plane-wave PAW DFT in VASP 6.6.1, with the potentials In_d, Ga_d_GW, Zn, O and H, at 450 eV, in a periodic amorphous cell of about 72 metal atoms, made self-consistent at the one k-point (¼, ¼, ¼). Each run begins with a rough one in PBEsol, which in a charged cell gives a BRMIX warning, as it starts from neutral atoms. Every run is a single point at a structure that r²SCAN relaxed in our DFT code, in a cell that a learned potential had quenched. r²SCAN and LAK are meta-GGAs, and HSE06 is a screened hybrid. A quadrupole coupling, as NMR sees it, is C_Q = eQV_zz/h, where V_zz is the largest principal value in size of the electric field gradient at the nucleus, with the atoms at rest and no spin. η is that tensor's asymmetry, from 0 to 1, and near 1 the sign of C_Q means little. Q is 2.85783 for ²H, −25.58 for ¹⁷O, 772 for ¹¹⁵In, 107 for ⁷¹Ga and 122 for ⁶⁷Zn, in mb (Pyykkö, Mol. Phys. 116, 1328, 2018), the last good to 8%. The cores are frozen, so their polarisation is left out. Semicore r²SCAN frees the s and p shells under the metals' d shells, with their _sv_GW potentials at 520 eV. In, Ga and Zn count as bonded to O within 2.65, 2.35 and 2.5 Å, and to H within 2.45, 2.2 and 2.25, and H to O within 1.3.", "film's_making": "The film is modelled by 8 cubic, periodic and stoichiometric cells of 174 atoms, with no surface and no hydrogen of their own. A learned potential cooled each from a melt, at 10 K/ps from 1,900 to 700 K, at no pressure. r²SCAN relaxed the cells to zero pressure, though a cube keeps a shear stress of about 1 GPa, and aged them: it put a vacancy (neutral, and +2) or a proton at each O, or a hydride beside each metal atom, relaxed, undid that and relaxed again, and kept any form that was over 0.04 eV lower with no O–O or metal–metal bond. A wider search can still find lower ones. A sputtered or ALD film isn't made so, and its structure may differ.", "known_errors": "Against PySCF's r²SCAN with all electrons in 11 small molecules, the gradients at In, Ga and Zn were on average 10 to 12% too small with the usual potentials, and 2 to 4% with semicore ones, which free the next s and p shells. With either they were about 4% too small at O, and 3% too large at H. In four cells of amorphous InGaZnO₄, semicore potentials raised In's by 10%, Ga's by 9% and Zn's by 4%. No value here is corrected for that. In five defects' cells with the usual potentials, a cutoff of 600 eV or four k-points moved an element's in r²SCAN by under 1% on average. No larger cell was tried, and no second code has repeated a film.", "lab_check": "Against seven measured couplings of Zn, Ga and O in crystalline oxides and hydroxides, r²SCAN's median miss was 20%, which misses our bar of 15%, LAK's 20% and HSE06's 18%. r²SCAN's were 20 to 26% too small at three Ga, 43% at the one Zn, and up to 17% too large at three O. With semicore potentials, which we tried afterwards, its median miss was 18%. We found none at In or H, or in a film.", "series": "Quadrupole couplings: perfect cells of amorphous Ga–Zn oxide (Ga:Zn = 5:1)", "cell": {"name": "cell 8", "atoms": "Ga60 Zn12 O102", "side_Å": 12.8, "film's_density_g/cm³": 5.2}, "⁷¹Ga": {"columns": "the atom (and its neighbours), its shortest and longest bonds in Å, C_Q in MHz in r²SCAN, LAK, HSE06 and semicore r²SCAN, and η in r²SCAN", "rows": ["0 (4 O) 1.81 1.87 12.1 12.2 12.6 13.0 0.71", "1 (4 O) 1.82 1.87 -12.7 -12.8 -13.1 -13.6 0.36", "2 (4 O) 1.80 1.88 21.0 21.1 21.6 23.0 0.51", "3 (4 O) 1.83 1.87 -8.6 -8.6 -9.0 -9.6 0.41", "4 (5 O) 1.88 2.02 -17.0 -17.2 -17.5 -17.8 0.88", "5 (5 O) 1.81 2.11 -20.1 -20.2 -21.1 -21.8 0.64", "6 (4 O) 1.81 1.86 10.0 10.0 10.5 10.8 0.40", "7 (5 O) 1.86 2.04 12.2 12.1 12.6 13.6 0.75", "8 (5 O) 1.83 2.05 -15.6 -15.8 -16.1 -16.5 0.39", "9 (4 O) 1.81 1.88 9.9 9.8 10.3 10.7 0.92", "10 (5 O) 1.85 2.01 6.6 6.5 6.8 7.5 0.21", "11 (4 O) 1.82 1.86 -15.5 -15.4 -16.0 -17.1 0.99", "12 (4 O) 1.81 1.92 15.3 15.4 16.0 17.0 0.32", "13 (4 O) 1.82 1.91 20.9 20.9 21.7 22.7 0.25", "14 (4 O) 1.83 1.93 18.5 18.9 19.1 20.2 0.95", "15 (5 O) 1.88 2.02 27.5 27.6 28.6 29.9 0.66", "16 (5 O) 1.86 2.13 -14.3 -14.3 -14.7 -15.3 0.84", "17 (4 O) 1.79 1.87 -15.1 -15.2 -15.8 -17.0 0.93", "18 (4 O) 1.79 1.89 13.6 13.7 14.0 15.0 0.84", "19 (5 O) 1.84 2.34 10.9 11.0 11.2 11.6 0.91", "20 (4 O) 1.80 1.94 17.7 17.8 18.1 19.0 0.72", "21 (4 O) 1.81 1.90 -17.7 -17.8 -18.5 -19.8 0.68", "22 (5 O) 1.82 2.06 14.6 14.7 15.1 16.2 0.74", "23 (4 O) 1.84 1.87 16.2 16.2 16.8 18.1 0.35", "24 (4 O) 1.79 1.88 -18.4 -18.4 -19.1 -20.3 0.89", "25 (5 O) 1.88 2.03 7.5 7.5 7.7 8.3 0.41", "26 (6 O) 1.89 2.12 -16.5 -16.7 -17.0 -17.0 0.97", "27 (5 O) 1.84 2.00 -9.2 -9.2 -9.7 -9.4 0.94", "28 (5 O) 1.83 2.05 -19.8 -20.0 -20.5 -20.9 0.20", "29 (4 O) 1.80 1.90 -12.3 -12.3 -12.8 -13.4 0.69", "30 (4 O) 1.83 1.98 -26.0 -26.2 -26.9 -28.1 0.72", "31 (5 O) 1.87 2.01 23.9 24.2 24.5 25.5 0.18", "32 (4 O) 1.82 1.87 10.8 10.9 11.4 12.1 0.83", "33 (5 O) 1.90 2.01 6.8 6.6 6.8 7.8 0.17", "34 (4 O) 1.79 1.88 -18.5 -18.5 -19.1 -19.8 0.66", "35 (4 O) 1.81 2.02 38.9 39.2 40.1 42.4 0.46", "36 (5 O) 1.86 2.04 -16.2 -16.2 -16.7 -18.0 0.97", "37 (4 O) 1.85 1.92 9.8 9.9 10.2 10.6 0.61", "38 (4 O) 1.81 1.86 10.6 10.6 10.9 12.0 0.76", "39 (4 O) 1.81 1.86 -9.6 -9.5 -9.8 -10.5 0.85", "40 (5 O) 1.82 2.25 -24.9 -25.2 -26.2 -26.9 0.53", "41 (4 O) 1.85 1.87 11.5 11.4 11.8 12.4 0.79", "42 (4 O) 1.82 1.89 13.9 14.0 14.4 14.7 0.23", "43 (4 O) 1.83 1.85 -18.6 -18.5 -19.2 -20.1 0.05", "44 (5 O) 1.85 2.05 4.7 4.7 4.8 5.2 0.21", "45 (5 O) 1.89 2.09 -7.2 -7.3 -7.5 -7.7 0.64", "46 (4 O) 1.79 1.89 -19.7 -19.7 -20.8 -21.3 0.92", "47 (6 O) 1.87 2.19 -17.8 -17.9 -18.3 -18.6 0.79", "48 (5 O) 1.83 2.10 23.8 24.2 24.7 25.6 0.97", "49 (4 O) 1.83 1.86 10.0 10.0 10.4 10.7 0.14", "50 (5 O) 1.90 1.96 20.5 20.6 21.1 22.2 0.43", "51 (4 O) 1.83 1.89 -8.0 -7.9 -8.1 -8.7 0.48", "52 (4 O) 1.82 1.88 12.8 12.7 13.2 13.9 0.63", "53 (5 O) 1.87 2.23 -14.2 -14.3 -14.7 -15.3 0.61", "54 (5 O) 1.89 2.08 18.7 18.8 19.3 20.7 0.66", "55 (4 O) 1.83 1.87 19.6 19.5 20.1 21.0 0.59", "56 (5 O) 1.84 2.09 -15.2 -15.4 -15.7 -16.7 0.64", "57 (4 O) 1.82 1.90 8.7 8.8 9.1 9.7 0.55", "58 (5 O) 1.86 2.13 -16.5 -16.5 -17.1 -17.7 0.54", "59 (5 O) 1.89 2.01 12.2 12.3 12.5 12.9 0.91"], "mean_size_of_C_Q_MHz": {"all": {"r²SCAN": 15.3, "LAK": 15.3, "HSE06": 15.8, "semicore r²SCAN": 16.6}, "the 33 with 4 O": {"r²SCAN": 15.2, "LAK": 15.3, "HSE06": 15.8, "semicore r²SCAN": 16.6}, "the 25 with 5 O": {"r²SCAN": 15.2, "LAK": 15.3, "HSE06": 15.7, "semicore r²SCAN": 16.4}}}, "⁶⁷Zn": {"columns": "the atom (and its neighbours), its shortest and longest bonds in Å, C_Q in MHz in r²SCAN, LAK, HSE06 and semicore r²SCAN, and η in r²SCAN", "rows": ["60 (5 O) 1.95 2.11 -12.5 -12.8 -12.7 12.7 0.99", "61 (4 O) 1.98 2.02 16.9 17.3 17.3 17.9 0.81", "62 (4 O) 1.95 2.00 13.5 13.9 14.0 13.6 0.85", "63 (5 O) 1.95 2.49 17.4 17.9 17.7 17.8 0.95", "64 (5 O) 2.02 2.16 11.5 11.8 11.5 12.2 0.46", "65 (4 O) 1.88 2.19 31.8 32.4 32.2 32.9 0.69", "66 (4 O) 1.96 2.07 17.6 18.0 -18.1 19.2 0.99", "67 (4 O) 1.97 2.09 23.2 23.7 23.3 25.1 0.20", "68 (4 O) 1.92 1.95 13.3 13.3 13.2 14.6 0.13", "69 (4 O) 1.95 2.02 -9.0 -9.3 -9.4 -8.9 0.76", "70 (4 O) 1.89 2.08 -26.3 -26.5 -27.7 -27.4 0.60", "71 (4 O) 2.00 2.03 22.6 23.1 22.8 24.6 0.57"], "mean_size_of_C_Q_MHz": {"all": {"r²SCAN": 18.0, "LAK": 18.3, "HSE06": 18.3, "semicore r²SCAN": 18.9}, "the 9 with 4 O": {"r²SCAN": 19.4, "LAK": 19.7, "HSE06": 19.8, "semicore r²SCAN": 20.5}, "the 3 with 5 O": {"r²SCAN": 13.8, "LAK": 14.2, "HSE06": 14.0, "semicore r²SCAN": 14.2}}}, "¹⁷O": {"columns": "the atom (and its neighbours), its shortest and longest bonds in Å, C_Q in MHz in r²SCAN, LAK, HSE06 and semicore r²SCAN, and η in r²SCAN", "rows": ["72 (Ga3) 1.86 1.90 5.71 5.24 5.94 5.73 0.64", "73 (Ga3) 1.86 1.89 5.55 5.22 5.75 5.58 0.23", "74 (Ga3) 1.84 2.01 4.73 4.38 4.91 4.75 0.31", "75 (Ga3) 1.86 2.12 5.99 5.70 6.15 6.01 0.66", "76 (Ga3) 1.87 2.19 4.30 4.20 4.39 4.32 0.81", "77 (Ga2Zn) 1.84 2.02 4.94 4.61 5.15 4.96 0.58", "78 (Ga3) 1.86 1.96 5.93 5.54 6.12 5.94 0.23", "79 (Ga3) 1.85 1.89 5.73 5.44 5.87 5.75 0.17", "80 (Ga2Zn) 1.83 1.88 4.77 4.41 4.94 4.77 0.29", "81 (Ga2Zn) 1.85 2.02 5.55 5.37 5.64 5.56 0.34", "82 (Ga3) 1.85 1.87 5.99 5.54 6.22 6.01 0.03", "83 (Ga3) 1.85 1.95 5.13 4.92 5.28 5.15 0.18", "84 (Ga3) 1.83 1.98 6.07 5.68 6.27 6.09 0.08", "85 (Ga2Zn) 1.81 2.00 -2.83 -2.69 -2.95 -2.85 0.86", "86 (Ga3) 1.86 1.96 3.55 3.32 3.68 3.56 0.62", "87 (Ga2Zn) 1.82 2.05 -4.89 -4.61 -5.07 -4.90 0.97", "88 (Ga2Zn) 1.82 1.95 5.25 4.88 5.45 5.26 0.68", "89 (Ga2Zn) 1.82 2.00 5.30 4.88 5.50 5.31 0.54", "90 (Ga3) 1.83 1.94 -5.23 -4.96 -5.40 -5.24 0.91", "91 (Ga3) 1.84 1.92 5.16 4.79 5.36 5.18 0.44", "92 (Ga2Zn) 1.81 2.02 5.45 5.16 5.61 5.47 0.27", "93 (Ga3) 1.83 1.93 5.60 5.26 5.76 5.62 0.26", "94 (Ga3) 1.85 1.95 5.43 5.14 5.60 5.44 0.25", "95 (Ga3Zn) 1.86 2.10 -3.46 -3.32 -3.56 -3.47 0.24", "96 (Ga3) 1.84 2.01 3.67 3.42 3.83 3.68 0.61", "97 (Ga3) 1.85 1.91 6.38 6.08 6.53 6.41 0.34", "98 (Ga2Zn) 1.87 1.96 5.92 5.53 6.12 5.93 0.52", "99 (Ga3) 1.83 1.90 4.34 4.04 4.55 4.36 0.55", "100 (Ga3) 1.83 2.09 4.94 4.64 5.13 4.95 0.72", "101 (Ga3) 1.85 2.01 5.65 5.21 5.89 5.67 0.21", "102 (Ga2Zn) 1.83 1.95 5.34 5.01 5.52 5.35 0.22", "103 (Ga2Zn) 1.83 1.95 4.54 4.32 4.65 4.55 0.31", "104 (Ga3) 1.83 1.93 5.42 5.03 5.62 5.44 0.72", "105 (Ga2) 1.79 1.79 4.37 4.07 4.53 4.38 0.94", "106 (Ga3Zn) 1.87 2.49 3.97 3.82 4.08 3.97 0.23", "107 (Ga3) 1.85 2.02 4.61 4.33 4.80 4.62 0.51", "108 (Ga2Zn) 1.82 2.00 5.69 5.39 5.84 5.70 0.23", "109 (Ga2Zn) 1.81 2.00 6.13 5.72 6.32 6.15 0.43", "110 (Ga3) 1.80 2.13 5.39 5.00 5.59 5.41 0.71", "111 (Ga2Zn2) 1.86 2.16 2.56 2.40 2.68 2.56 0.60", "112 (Ga2Zn) 1.79 2.00 5.67 5.31 5.83 5.68 0.43", "113 (Ga2Zn2) 1.90 2.11 2.52 2.44 2.59 2.54 0.61", "114 (Ga3) 1.84 1.93 4.77 4.42 4.93 4.79 0.17", "115 (Ga3) 1.86 2.09 4.78 4.47 4.99 4.80 0.88", "116 (Ga2Zn2) 1.88 2.08 -3.07 -2.92 -3.22 -3.10 0.72", "117 (Ga3) 1.83 1.91 5.45 5.10 5.66 5.47 0.30", "118 (Ga4) 1.85 2.13 2.28 2.17 2.35 2.29 0.64", "119 (Ga2Zn) 1.82 2.07 4.39 4.11 4.51 4.41 0.93", "120 (Ga3) 1.87 1.94 7.09 6.69 7.30 7.12 0.13", "121 (Ga2Zn) 1.83 1.92 5.42 5.09 5.60 5.44 0.32", "122 (Ga3) 1.85 1.89 5.81 5.34 6.06 5.83 0.47", "123 (Ga2) 1.80 1.82 5.39 5.00 5.58 5.42 0.58", "124 (Ga2Zn) 1.87 1.98 -2.81 -2.62 -2.95 -2.83 0.48", "125 (Ga4) 1.85 2.13 -2.96 -2.84 -3.03 -2.97 0.45", "126 (Ga2Zn) 1.82 1.98 4.68 4.30 4.90 4.69 0.24", "127 (Ga3) 1.83 1.89 6.11 5.72 6.33 6.14 0.39", "128 (Ga3) 1.85 1.89 5.77 5.35 5.99 5.80 0.32", "129 (Ga3) 1.81 1.99 4.41 4.05 4.59 4.42 0.77", "130 (Ga2Zn) 1.81 2.09 5.23 4.80 5.42 5.24 0.51", "131 (Ga3) 1.79 1.93 5.32 4.94 5.50 5.34 0.57", "132 (Ga3) 1.84 1.96 4.85 4.47 5.07 4.86 0.45", "133 (Ga3) 1.89 1.92 5.82 5.43 6.05 5.83 0.05", "134 (Ga3) 1.86 1.96 6.68 6.38 6.82 6.70 0.21", "135 (Ga3Zn) 1.85 2.19 1.86 1.68 2.02 1.88 0.93", "136 (Ga3) 1.86 1.87 5.18 4.73 5.44 5.20 0.25", "137 (Ga3) 1.87 1.92 6.08 5.57 6.33 6.10 0.23", "138 (Ga4) 1.87 2.23 4.35 4.18 4.43 4.36 0.51", "139 (Ga2Zn) 1.81 1.93 5.67 5.24 5.84 5.68 0.32", "140 (Ga3) 1.87 2.02 6.40 6.09 6.54 6.42 0.21", "141 (Ga3) 1.83 1.89 6.59 6.15 6.81 6.62 0.33", "142 (Ga2Zn) 1.85 1.89 6.20 5.82 6.37 6.21 0.36", "143 (Ga2Zn2) 1.84 2.11 2.49 2.37 2.58 2.50 0.63", "144 (Ga3) 1.85 1.89 4.17 3.87 4.33 4.19 0.10", "145 (Ga3) 1.84 1.91 4.24 3.86 4.48 4.25 0.48", "146 (Ga2Zn) 1.79 1.97 5.66 5.30 5.82 5.67 0.06", "147 (Ga4) 1.89 2.04 1.64 1.58 1.67 1.65 0.59", "148 (Ga2Zn) 1.88 2.00 5.39 5.17 5.50 5.39 0.33", "149 (Ga2Zn) 1.83 2.02 5.46 5.06 5.65 5.47 0.41", "150 (Ga3Zn) 1.94 2.04 1.63 1.56 1.72 1.64 0.44", "151 (Ga3) 1.81 2.04 5.48 5.14 5.62 5.49 0.42", "152 (Ga2Zn) 1.82 2.03 5.76 5.35 5.98 5.78 0.55", "153 (Ga3) 1.91 1.98 5.90 5.61 6.06 5.92 0.20", "154 (Ga2Zn) 1.84 2.08 5.32 5.10 5.42 5.34 0.49", "155 (Ga3) 1.82 1.99 5.97 5.58 6.15 5.98 0.11", "156 (Ga2Zn) 1.86 2.01 4.48 4.08 4.69 4.49 0.93", "157 (Ga3) 1.88 1.90 6.64 6.25 6.83 6.66 0.18", "158 (Ga2Zn) 1.81 1.97 5.62 5.28 5.77 5.63 0.47", "159 (Ga2Zn) 1.85 1.95 -3.40 -3.19 -3.54 -3.42 0.90", "160 (Ga2Zn2) 1.81 2.25 -2.78 -2.67 -2.89 -2.80 0.97", "161 (Ga2Zn) 1.84 2.03 5.13 4.80 5.32 5.14 0.34", "162 (Ga2Zn) 1.81 2.07 4.79 4.33 5.04 4.81 0.58", "163 (Ga2Zn2) 1.89 2.11 3.51 3.36 3.59 3.52 0.80", "164 (Ga2Zn) 1.82 1.95 5.46 5.08 5.64 5.47 0.16", "165 (Ga2Zn2) 1.90 2.10 2.17 2.08 2.23 2.17 0.53", "166 (Ga3) 1.84 2.05 5.15 4.76 5.37 5.16 0.68", "167 (Ga3) 1.91 2.09 2.56 2.40 2.63 2.57 0.58", "168 (Ga4) 1.83 2.34 -3.70 -3.53 -3.82 -3.72 0.58", "169 (Ga3) 1.88 2.00 4.88 4.65 5.02 4.89 0.48", "170 (Ga3) 1.81 2.00 5.05 4.67 5.24 5.07 0.42", "171 (Ga2Zn) 1.83 2.01 2.98 2.84 3.09 2.99 0.89", "172 (Ga3) 1.82 1.93 5.50 5.07 5.75 5.51 0.26", "173 (Ga3) 1.80 2.05 -4.26 -4.07 -4.36 -4.28 0.72"], "mean_size_of_C_Q_MHz": {"all": {"r²SCAN": 4.83, "LAK": 4.52, "HSE06": 4.99, "semicore r²SCAN": 4.84}, "the 84 with 3 metals": {"r²SCAN": 5.21, "LAK": 4.87, "HSE06": 5.39, "semicore r²SCAN": 5.22}, "the 16 with 4 metals": {"r²SCAN": 2.81, "LAK": 2.68, "HSE06": 2.9, "semicore r²SCAN": 2.82}}}, "run_times": ["r²SCAN ground state, with core levels and field gradients, in VASP (174 atoms): 838 s on 16 vCPUs (Intel Xeon).", "LAK ground state, with core levels and field gradients, in VASP (174 atoms): 752 s on 16 vCPUs (AMD EPYC).", "HSE06 ground state, with core levels and field gradients, in VASP (174 atoms): 2,975 s on 16 vCPUs (Intel Xeon).", "semicore r²SCAN ground state, with core levels and field gradients, in VASP (174 atoms): 3,326 s on 16 vCPUs (AMD EPYC)."]}